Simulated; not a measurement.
{"formula": "Nb2P4O15", "space_group": "P2_1", "property": "point defect", "of": {"defect": "S on O's site", "site": ["O", "2a", 0.1606, 0.2149, 0.3159]}, "method": {"name": "DD-RSH-CAM supercell at one k-point, with the atoms held where r²SCAN left them after a search in PBEsol, and corrected for its size", "program": "VASP 6.6.1, with our DFT code for the band gap and the permittivities, and pydefect 0.10.1 for the correction"}, "notes": ["The remaining notes are on the crystal's structure and ground state.", "In a wide-gap oxide of Ti, V, Nb, Ta, Mo or W, the gap in r²SCAN is typically 0 to 15% below the measured edge of absorption, by our tests."], "caution": "Some of these results are doubtful; see the notes after them.", "values": {"host_band_gap_eV": 7.9, "stable_charges": [4, 3, 2, 1, 0], "further_charges_may_be_stable": true, "transition_levels": [{"charges": "+4/+3", "above_valence_band_eV": 2.08, "below_conduction_band_eV": 5.82}, {"charges": "+3/+2", "above_valence_band_eV": 3.17, "below_conduction_band_eV": 4.73}, {"charges": "+2/+1", "above_valence_band_eV": 4.16, "below_conduction_band_eV": 3.74}, {"charges": "+1/0", "above_valence_band_eV": 4.4, "below_conduction_band_eV": 3.5}]}, "structure": {"cell": {"a": 8.435, "b": 6.649, "c": 10.951, "beta": 105.79}, "sites": [["Nb", "2a", 0.1961, 0, 0.4017], ["Nb", "2a", 0.2158, 0.9766, 0.8975], ["P", "2a", 0.1732, 0.6731, 0.1432], ["P", "2a", 0.1901, 0.2971, 0.6577], ["P", "2a", 0.413, 0.6149, 0.6113], ["P", "2a", 0.4163, 0.3512, 0.1456], ["O", "2a", 0.0153, 0.5566, 0.094], ["O", "2a", 0.0355, 0.4152, 0.5983], ["O", "2a", 0.1606, 0.2149, 0.3159], ["O", "2a", 0.1707, 0.809, 0.7769], ["O", "2a", 0.1735, 0.809, 0.2534], ["O", "2a", 0.1993, 0.2271, 0.7909], ["O", "2a", 0.2193, 0.1273, 0.5739], ["O", "2a", 0.2218, 0.7826, 0.0376], ["O", "2a", 0.2815, 0.7108, 0.5113], ["O", "2a", 0.3089, 0.1986, 0.0661], ["O", "2a", 0.319, 0.5193, 0.1975], ["O", "2a", 0.3451, 0.4425, 0.6823], ["O", "2a", 0.4463, 0.0215, 0.4294], ["O", "2a", 0.464, 0.957, 0.9143], ["O", "2a", 0.4818, 0.7692, 0.7213]], "relaxed_in": "r²SCAN", "starting_structure": "a calculated one from the Materials Project"}, "ground_state": {"method": "r²SCAN", "program": "our DFT code", "energy_above_hull_meV_per_atom": 15, "magnetic_order": "none"}, "notes_on_the_results": {"notes": ["Charges from +4 to −2 were calculated, in a supercell of 84 atoms whose images lie 10.7 Å apart. There, at one mean-value k-point, away from Γ, VASP relaxed 25 defect structures with PBEsol, and then, with r²SCAN, the best at each charge that the defect held. A relaxation stops, often at its first step in the second functional, once it is predicted to gain under 4 meV more in the first or 8 meV in the second, and that gain is counted. One that runs out of steps may have up to 50 meV left. The size correction (after Kumagai and Oba) uses a static permittivity of 6.6 to 8.3 by axis. Of two sites it is on the one that is lowest at a charge of 0, by 0.94 eV in PBEsol. Its other charges were started only there, and on another site its levels may differ. Of the 30 sites that O has, only three were calculated.", "VASP then ran DD-RSH-CAM on five of the defect's structures and on the perfect cell, with the atoms held. Those are the states that were stable in r²SCAN or might become so, and the hybrid hasn't tested any other charge. The valence-band top is the perfect cell's highest level, moved by r²SCAN's step from its k-point to the true top, and the gap of 7.9 eV is DD-RSH-CAM's by our DFT code. DD-RSH-CAM's share of exact exchange falls from 100% at short range to 35% at long range, which is the inverse of the crystal's electronic permittivity, and is half way between at 0.4 Å. Where a band edge is made of d levels whose shell isn't full, DD-RSH-CAM's gap can be far too wide: by 1 to 3 eV in the monoxides from MnO to NiO (Liu et al., 2020, J. Phys.: Condens. Matter 32, 015502). In our tests it is 0.7 eV too wide in TiO₂, whose shell is empty, and in LiCoO₂, whose cobalt has no moment, it is 6.5 eV where HSE06 gives 4.2.", "As the Fermi level rises through the gap, the defect's charge goes from +4 to +3, then +2, then +1, then 0. (+4/+3) lies 2.08 eV above the valence-band top and 5.82 eV below the conduction-band bottom. (+3/+2) lies 3.17 eV above the valence-band top and 4.73 eV below the conduction-band bottom. (+2/+1) lies 4.16 eV above the valence-band top and 3.74 eV below the conduction-band bottom. (+1/0) lies 4.40 eV above the valence-band top and 3.50 eV below the conduction-band bottom. No negative state was found to be stable in the gap.", "Counting from the valence-band top, the study from r²SCAN's energies, in HSE06's gap of 5.3 eV, has (+4/+3) at 0.74 eV; (+3/+2) at 1.64 eV; (+2/0) at 2.74 eV. That puts (+4/+3) 4.60 eV, (+3/+2) 3.70 eV and (+2/0) 2.61 eV below HSE06's conduction-band bottom.", "At a charge of 0, it has 1 Nb at 2.16 Å, where O had 1 Nb at 1.69 Å, and lies 0.6 Å off the site. At a charge of +1, with one unpaired electron and 85% of the atoms' spin on one Nb, it has 1 O at 1.73 Å, where O had 1 Nb at 1.69 Å (of which 1 Nb is now 2.32 Å away), and lies 0.8 Å off the site. At a charge of +2, it has 1 O at 1.62 Å, where O had 1 Nb at 1.69 Å (of which 1 Nb is now 2.44 Å away), and lies 0.7 Å off the site. At a charge of +3, with one unpaired electron and 63% of the atoms' spin on one S, it has 1 O at 1.56 Å, where O had 1 Nb at 1.69 Å (of which 1 Nb is now 2.67 Å away), and lies 1.0 Å off the site. At a charge of +4, with two unpaired electrons and 92% of the atoms' spin on one S and one O, it has 1 O at 1.49 Å, where O had 1 Nb at 1.69 Å (of which 1 Nb is now 3.12 Å away), and lies 1.4 Å off the site.", "At a charge of +4, DD-RSH-CAM leaves a force of 3.4 eV/Å, net of any in the perfect cell, on an atom, so that state might gain up to some tenths of an eV by relaxing.", "At a charge of +4 at least one starting structure didn't settle, or rearranged the whole cell, and is left out. It didn't settle on every site, so a lower one may have been missed.", "No charge more positive than +4 was calculated, though it may reach one, so a level may be missing. Each charge's spin was chosen at a k-point that splits degenerate levels, and in PBEsol unless another came close there, so a higher one may be the true one. An electron that might trap itself beside it wasn't sought. Only the nearest neighbours are listed, so longer bonds may be left out.", "In the study in r²SCAN, the last hole at a charge of +4 is bound hardly more deeply, if at all, than one that traps itself in the perfect crystal, which gains 1.08 eV with its self-interaction avoided. So it may belong or pass to the host, and that charge may not be stable.", "The remaining notes are on the crystal's structure and ground state.", "The crystal's relaxation began in space group P1 with 42 atoms in the primitive cell, and ended within 0.03 Å of the higher symmetry of space group P2_1."], "on_the_method": {"known_error": "This sort of defect wasn't checked systematically, but donors' levels deeper than 0.1 eV were 0.4 eV from measured ones on average, and anion vacancies' 0.2 eV."}}, "run_times": {"this_property": ["Our DFT code, r²SCAN DFPT permittivity and Born charges with their ground state (42 atoms, 18 k-points, further k-points of its own for the field's response): 54 s on 16 vCPUs (AMD EPYC).", "Our DFT code, RPA@r²SCAN dielectric matrix at one q-point with its ground state (42 atoms, 2 k-points, 2,465 empty bands, 100 eV screening cutoff): 2.1 min on 16 vCPUs (Intel Xeon).", "Our DFT code, DD-RSH-CAM single point (42 atoms, 12 k-points): 6.5 min on 16 vCPUs (Intel Xeon).", "Our DFT code, DD-RSH-CAM's screened stand-in single point with band energies (42 atoms, 12 k-points, bands at 1 k-point): 6.6 min on 16 vCPUs (Intel Xeon).", "Our DFT code, r²SCAN single point, 2 runs (42 atoms): 22 s (18 k-points) and 73 s (72 k-points) on 16 vCPUs (Intel Xeon).", "Our DFT code, HSE06 single point with band energies (42 atoms, 12 k-points, bands at 1 k-point): 7.6 min on 16 vCPUs (Intel Xeon).", "Our DFT code, r²SCAN single point with band energies (42 atoms, 45 k-points, bands at 4 k-points): 46 s on 16 vCPUs (Intel Xeon).", "Our DFT code, r²SCAN DFPT Γ-point phonons, permittivity and Born charges with their ground state (42 atoms, 18 k-points, further k-points of its own for the field's response): 4.5 min on 16 vCPUs (AMD EPYC).", "pydefect, finite-size charge corrections, 29 runs: 1 to 5 s each on 4 vCPUs, summing to 73 s.", "Its runs, timed or not, include those on the perfect crystal, and the semilocal search for the defect's structures."]}}